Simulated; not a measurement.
{"formula": "Ir5AuZn6", "space_group": "Immm", "property": "Bader charges", "method": {"name": "r²SCAN, with Bader's analysis of the density", "program": "our DFT code", "known_error": "In our tests on over 100 crystals, our DFT code's and VASP's mean charges of an element differed by 0.01 e in the median, and by about 0.3 e at most, in perchlorates, where our DFT code's match a calculation with all the electrons."}, "notes": ["A Bader charge is not an oxidation state: in a salt it's usually smaller, and in an alloy it also counts how the atoms share the space.", "Our own script averages the atoms' charges, and gives any maximum of the density on a bond between two like atoms of a non-metal or metalloid to those atoms.", "Electrons between the atoms, as in an electride, count as an atom's unless the density has a maximum there.", "The values leave out spin–orbit coupling."], "structure": {"cell": {"a": 4.255, "b": 6.088, "c": 12.763}, "sites": [["Ir", "2a", 0, 0, 0], ["Ir", "4i", 0, 0, 0.3371], ["Ir", "4j", 0.5, 0, 0.1673], ["Au", "2d", 0.5, 0, 0.5], ["Zn", "4h", 0, 0.2605, 0.5], ["Zn", "8l", 0, 0.2445, 0.17]], "relaxed_in": "r²SCAN", "starting_structure": "a calculated one from the Alexandria database"}, "values": {"mean_charges_e": {"Ir": -0.65, "Au": -0.46, "Zn": 0.62}, "mean_basin_volumes_Å3": {"Ir": 17.9, "Au": 17.7, "Zn": 9.7}}, "ground_state": {"method": "r²SCAN", "program": "our DFT code", "energy_above_hull_meV_per_atom": 37, "magnetic_order": "none"}, "notes_on_the_results": {"notes": ["The remaining notes are on the crystal's structure and ground state.", "Spin–orbit coupling takes the ground state's density of states at the Fermi level from 0.34 to 0.42 per eV per atom."]}, "run_times": {"this_property": ["Our DFT code, r²SCAN single point with Bader charges (12 atoms, 540 k-points): 77 s on 4 vCPUs (Intel Xeon)."]}}